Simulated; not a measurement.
{"formula": "Cs3La2YTe6", "space_group": "C2/m", "property": "Bader charges", "method": {"name": "r²SCAN+rVV10, with Bader's analysis of the density", "program": "our DFT code", "known_error": "In our tests on over 100 crystals, our DFT code's and VASP's mean charges of an element differed by 0.01 e in the median, and by about 0.3 e at most, in perchlorates, where our DFT code's match a calculation with all the electrons."}, "notes": ["A Bader charge is not an oxidation state: in a salt it's usually smaller, and in an alloy it also counts how the atoms share the space.", "Our own script averages the atoms' charges, and gives any maximum of the density on a bond between two like atoms of a non-metal or metalloid to those atoms.", "The values leave out spin–orbit coupling.", "The remaining notes are on the crystal's structure and ground state.", "The gap in r²SCAN+rVV10 is typically 20 to 30% too narrow, by our tests.", "With spin–orbit coupling a gap in r²SCAN+rVV10 is usually too narrow, so it needn't be nearer the real one than the gap without."], "values": {"mean_charges_e": {"Cs": 0.76, "La": 1.77, "Y": 1.89, "Te": -1.28}, "mean_basin_volumes_Å3": {"Cs": 40.8, "La": 23.9, "Y": 17.0, "Te": 51.7}}, "structure": {"cell": {"a": 8.061, "b": 13.962, "c": 9.256, "beta": 106.89}, "sites": [["Cs", "2a", 0, 0, 0], ["Cs", "4g", 0, 0.3296, 0], ["La", "4h", 0, 0.1663, 0.5], ["Y", "2d", 0, 0.5, 0.5], ["Te", "4i", 0.2437, 0, 0.6974], ["Te", "8j", 0.2263, 0.3388, 0.6956]], "relaxed_in": "r²SCAN+rVV10", "starting_structure": "a calculated one from the Alexandria database"}, "ground_state": {"method": "r²SCAN+rVV10", "program": "our DFT code", "energy_above_hull_meV_per_atom": 5, "magnetic_order": "none"}, "run_times": {"this_property": ["Our DFT code, r²SCAN+rVV10 single point with Bader charges (12 atoms, 100 k-points): 31 s on 16 vCPUs (Intel Xeon)."]}}